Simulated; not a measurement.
{"formula": "Ta4Nb5Pd2", "space_group": "P-1", "property": "electric field gradients and quadrupole couplings", "method": {"name": "r²SCAN", "program": "our DFT code", "known_error": "In our tests on 74 crystals, 83 quadrupole couplings of various elements lay typically 10% from the measured ones, and within 25% four times in five, though small ones can be far off."}, "notes": ["The gradients are for atoms at rest. Vzz is the tensor's principal value of largest size. A coupling is the size of eQVzz/h, for the isotope's tabulated quadrupole moment Q (Stone, IAEA, INDC(NDS)-0833, 2021). A site's number counts its element's sites in the structure's order.", "Spin–orbit coupling is left out, which can move the gradients at and beside Ta. In our tests it moved some heavy elements' by next to nothing, and Bi's in Bi₂Se₃ by over half.", "The gradient at Pd is what is left of large parts that cancel. In our repeats of gradients over 0.3 × 10²¹ V/m² that passed our other checks, our DFT code's and VASP's sizes differed by over a quarter at 3 of 36 sites of Pd and 12 of 55 of Pt."], "caution": "Some of these results are doubtful; see the notes after them.", "values": {"sites": {"Ta1": {"Vzz_1e21_V_per_m2": -12.0, "asymmetry": 0.59, "isotope": "181Ta", "quadrupole_coupling_size_MHz": 916, "highest_NQR_line_MHz": 189}, "Ta2": {"Vzz_1e21_V_per_m2": 14.2, "asymmetry": 0.28, "isotope": "181Ta", "quadrupole_coupling_size_MHz": 1086, "highest_NQR_line_MHz": 231}, "Nb1": {"Vzz_1e21_V_per_m2": 9.12, "asymmetry": 0.56, "Vzz_axis": "at 46° to its shortest bond (to Nb)", "isotope": "93Nb", "quadrupole_coupling_size_MHz": 70.6, "highest_NQR_line_MHz": 11.5}, "Nb2": {"Vzz_1e21_V_per_m2": 6.52, "asymmetry": 0.41, "Vzz_axis": "at 47° to its shortest bond (to Nb)", "isotope": "93Nb", "quadrupole_coupling_size_MHz": 50.5, "highest_NQR_line_MHz": 8.3}, "Nb3": {"Vzz_1e21_V_per_m2": 5.95, "asymmetry": 0.2, "Vzz_axis": "at 42° to its shortest bond (to Nb)", "isotope": "93Nb", "quadrupole_coupling_size_MHz": 46.0, "highest_NQR_line_MHz": 7.64}, "Pd": {"Vzz_1e21_V_per_m2": -1.51, "asymmetry": 0.76, "isotope": "105Pd", "quadrupole_coupling_size_MHz": 24.1, "highest_NQR_line_MHz": 6.64}}}, "structure": {"cell": {"a": 2.789, "b": 7.144, "c": 9.704, "alpha": 92.09, "beta": 95.64, "gamma": 97.22}, "sites": [["Ta", "2i", 0.1846, 0.6415, 0.9128], ["Ta", "2i", 0.2642, 0.4561, 0.3655], ["Nb", "1a", 0, 0, 0], ["Nb", "2i", 0.1032, 0.8207, 0.4583], ["Nb", "2i", 0.4416, 0.0942, 0.2683], ["Pd", "2i", 0.3712, 0.2781, 0.8153]], "relaxed_in": "r²SCAN", "starting_structure": "a calculated one from the Alexandria database"}, "ground_state": {"method": "r²SCAN", "program": "our DFT code", "energy_above_hull_meV_per_atom": 79, "magnetic_order": "none"}, "notes_on_the_results": {"notes": ["By Löwdin's projections, Nb1's d orbitals hold 4.40 electrons, and dxy + dx²−y² − (dxz + dyz)/2 − dz² is −0.01, with z along the axis of Vzz; Nb2's d orbitals hold 4.37 electrons, and dxy + dx²−y² − (dxz + dyz)/2 − dz² is −0.01, with z along the axis of Vzz; Nb3's d orbitals hold 4.37 electrons, and dxy + dx²−y² − (dxz + dyz)/2 − dz² is −0.01, with z along the axis of Vzz. These counts move charge from anions to cations, so they compare only between sites with like neighbours, and to about 0.03 electron. A positive imbalance makes Vzz more positive, but uneven p orbitals, which aren't counted, often outweigh it.", "At Ta1, Ta2 and Pd, a coarser mesh of k-points may change the gradient by up to a quarter, or by 0.04 × 10²¹ V/m² where it is small."]}, "run_times": {"this_property": ["Our DFT code, r²SCAN single point with electric field gradients, 2 runs (11 atoms): 22 s (540 k-points) and 74 s (1,064 k-points) on 16 vCPUs.", "Our DFT code, r²SCAN single point (11 atoms, 540 k-points): 32 s on 16 vCPUs (AMD EPYC).", "Together these used 34 vCPU-minutes."]}}